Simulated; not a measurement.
{"formula": "Mg4NiCu3", "space_group": "P4/mmm", "property": "relaxed structure and formation energy", "method": {"name": "r²SCAN", "program": "dft", "known_error": "On alloys and other crystals with few anions or none in our tests, it missed measured formation enthalpies by 0.05 eV per atom and volumes by 1.5% on average. Its competing phases and elements may have used any of our builds. Put on one zero, their energies agreed within 0.13 meV per atom in nine of ten, but about one magnetic run in fifty ended in another state."}, "notes": ["A learned potential took the relaxation's first steps, and DFT finished it. No distortion of lower symmetry was looked for, except any that an order of spins or orbitals brings, so the crystal may be unstable against one.", "The hull is built from a list of measured and predicted phases of these elements, in the same method. Most of those were relaxed by a learned potential and then loosely by DFT, which in a few left the potential's cell as it was.", "In our tests the cohesive energies of 22 transition metals missed by 0.4 eV per atom on average, and a compound carries its elements' errors in proportion.", "The states at the Fermi level are averaged over about 0.1 eV.", "A label such as Cu1 counts that element's sites, in the structure's order.", "The formation energy is relative to hcp Mg, ferromagnetic fcc Ni and fcc Cu.", "Our list of phases has no other structure of this formula, so none was compared."], "structure": {"cell": {"a": 4.361, "c": 6.22}, "sites": [["Mg", "4i", 0, 0.5, 0.2448], ["Ni", "1a", 0, 0, 0], ["Cu", "1b", 0, 0, 0.5], ["Cu", "1c", 0.5, 0.5, 0], ["Cu", "1d", 0.5, 0.5, 0.5]], "relaxed_in": "r²SCAN", "before_relaxation": {"source": "a calculated one from the Alexandria database", "space_group": "P4/mmm", "cell": {"a": 4.339, "c": 6.479}, "sites": [["Mg", "4i", 0, 0.5, 0.244], ["Ni", "1a", 0, 0, 0], ["Cu", "1b", 0, 0, 0.5], ["Cu", "1c", 0.5, 0.5, 0], ["Cu", "1d", 0.5, 0.5, 0.5]]}}, "values": {"formation_energy_eV_per_atom": -0.063, "energy_above_hull_meV_per_atom": 60, "cohesive_energy_eV_per_atom": 2.96, "band_gap_eV": 0.0, "states_at_fermi_level_per_eV_per_atom": 0.34, "unenhanced_sommerfeld_coefficient_mJ_per_K2_per_mol_of_atoms": 0.8, "density_g_per_cm3": 4.86, "volume_Å3_per_atom": 14.79, "magnetic_order": "none", "dimensions_of_bonding": 3, "is_polar": false, "nearest_neighbours_Å": {"Mg–Cu": 2.66, "Mg–Ni": 2.66}, "neighbours": {"Mg": "2 Ni at 2.66 Å, 6 Cu (2 at 2.66 and 4 at 2.70 Å) and 6 Mg (1 at 3.05, 4 at 3.08 and 1 at 3.17 Å)", "Ni": "8 Mg at 2.66 Å and 6 Cu (4 at 3.08 and 2 at 3.11 Å)", "Cu1": "8 Mg at 2.70 Å, 4 Cu at 3.08 Å and 2 Ni at 3.11 Å", "Cu2": "8 Mg at 2.66 Å, 4 Ni at 3.08 Å and 2 Cu at 3.11 Å", "Cu3": "8 Mg at 2.70 Å and 6 Cu (4 at 3.08 and 2 at 3.11 Å)"}, "lowest_mixture_of_other_formulas": [{"formula": "Mg4NiCu", "space_group": "P6_222", "share_of_atoms": 0.5, "formation_energy_eV_per_atom": -0.113, "structure_is_from": "the Materials Project"}, {"formula": "MgCu2", "space_group": "Fd-3m", "share_of_atoms": 0.25, "formation_energy_eV_per_atom": -0.126, "structure_is_from": "the Materials Project"}, {"formula": "Mg2NiCu3", "space_group": "R-3m", "share_of_atoms": 0.25, "formation_energy_eV_per_atom": -0.137, "structure_is_from": "Alexandria"}], "energy_above_that_mixture_meV_per_atom": 60}, "notes_on_the_results": {"notes": ["No lower state came from starting with parallel or opposed spins."]}, "run_times": {"relaxation_and_ground_state": ["The learned potential PET-OMat, first guess at the structure, which DFT may not use (8 atoms): 10 s on 4 vCPUs (AMD EPYC).", "r²SCAN single point, 9 runs: from 7 s (8 atoms, 72 k-points, spin-polarised) to 28 s (16 atoms, 128 k-points, spin-polarised, light settings) on 4 vCPUs, summing to 2.3 min.", "r²SCAN single point (16 atoms, 128 k-points, spin-polarised, light settings): 14 s on 16 vCPUs (AMD EPYC).", "r²SCAN relaxation (8 atoms, 288 k-points, 4 steps): 13 s on 4 vCPUs (AMD EPYC).", "r²SCAN single point with band energies (8 atoms, 392 k-points, bands at 186 k-points): 16 s on 4 vCPUs (AMD EPYC).", "Together these used 16 vCPU-minutes."]}}